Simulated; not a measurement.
{"film": "phosphosilicate glass with one P to eight Si", "guest": "Mg", "charge": "0", "method": "Plane-wave PAW DFT in our DFT code, at Γ, in fixed periodic cells with one added atom of the guest. Many starts were proposed by a learned potential, and r²SCAN found every structure here, with a cutoff of 330 eV, coarse grids and a held total spin. Energies are single points at those structures, with a free spin and the program's search for lower electronic states, in r²SCAN, r²SCAN+rVV10 and PBEsol at 570 eV, and in HSE06 and DD-PBE0 at 510 eV. (The cutoffs are smooth, and the program's warnings quote their upper ends, 10% higher.) Another method may prefer another site, spin or path than r²SCAN's. DD-PBE0 is PBE0 with 1/ε∞ of exact exchange, here 0.46. A full shell with a wide gap was tested for a magnetic state only in r²SCAN. There is no spin–orbit coupling, and no thermal or zero-point term. A cell's highest filled and lowest empty Kohn–Sham levels are given where they lie at the guest, shifted for its images, which can put them outside the gap.", "cells": "The film is modelled by 5 periodic cells, with no surface, which were chosen from 12 for a low energy and a wide gap. Each was built from chosen groups, with no dangling bond, by Wooten, Winer and Weaire's bond switching on our own rough springs, at a chosen 2.2 g/cm³, so its chemistry is assumed, and a deposited film has more defects. The learned potential PET-MAD-S 1.6 then relaxed each, with or without a brief anneal, and kept whichever of 50 or more local disturbances lowered it, and r²SCAN+rVV10 relaxed it to zero stress. This record uses 3 of them.", "check_against_measurements": "This film and charge haven't been checked. In the method's main check, which it missed, singly charged ions' barriers in SiO₂ and As₂Se₃ were about a quarter too low. Six looser comparisons were from 56% too low to 31% too high, and four disputed or doubtful measurements were missed by factors of 2 to 9.", "known_errors": "Cells' barriers scatter by a median 21% of their mean. A missed chain leaves a barrier too high, and a missed site too low. Searched twice as hard from another seed, 11 barriers under 2.8 eV moved by a mean of 7% (37% at worst). Higher ones are usually too high: 11 moved by a mean of 12% (39% at worst), mostly downwards. The RPA, at r²SCAN's structures, differed from 113 full shells' barriers by a mean of 4%, and VASP's r²SCAN from 14 barriers by 1%. In cells four times as large, 9 barriers at charge +1 moved by a mean of 1.4%, and 3 other saddles weren't found again. Real films have rarer and deeper traps, and other defects, than a few small cells do.", "film_alone": {"atoms_in_a_cell": {"Si": 32, "P": 4, "O": 74}, "density_g_per_cm3": 2.31, "r²SCAN_permittivity_at_Γ_as_a_median_of_three_cells": {"static": 4.0, "optical": 2.19}, "gap_at_Γ_eV": {"r²SCAN": 6.0, "r²SCAN+rVV10": 5.88, "PBEsol": 5.3, "HSE06": 7.1, "DD-PBE0": 10.04}}, "definitions": "A cell's barrier is the highest top on the lowest chain of hops found that takes the guest from its lowest site to a site at least 10 Å away, and counts from the lowest site. The search, in r²SCAN, pulled the guest from the low sites in many directions, ran elastic bands between some of them, converged the saddles that mattered, and relaxed to both sides of each. The other methods were run only at the first site and r²SCAN's one or two highest tops, so they can miss their own highest. It's that atom's own barrier, with no field and no other defect. The charge is the whole cell's, and the barrier has no correction for its images. The film's strain energy is that of its atoms as they stand, with the guest taken away, over the untouched film. Its lasting change compares the last site with the first, each emptied and relaxed. Two of the film's atoms count as bonded up to 0.33 Å over their covalent radii's sum, unless both are Si, Ge, B or P and they share two or more N, O or C neighbours. A bond is listed as broken or made only if their distance also changes by over 0.5 Å, and a metal's contacts with metals, Si or Ge aren't listed.", "this_charge's_mean_energy_over_the_stablest_at_mid-gap_eV": {"r²SCAN": 0.0, "HSE06": 0.14}, "mean_barrier_eV": {"r²SCAN": 2.97, "r²SCAN+rVV10": 2.93, "PBEsol": 2.59, "HSE06": 2.99, "DD-PBE0": 3.21}, "methods_spread_percent_of_r²SCAN's": 21, "methods_agree_on_the_cells'_order": true, "rates": {"about": "log₁₀ of the rate a second of such a move, from each method's mean barrier, with an assumed prefactor of 10¹³ a second, no field, and the film and the charge unchanged. An error of 0.2 eV is 1.5 powers of ten at 400 °C.", "100 °C": {"r²SCAN": -27.1, "r²SCAN+rVV10": -26.6, "PBEsol": -22.0, "HSE06": -27.4, "DD-PBE0": -30.4, "r²SCAN's_slowest_and_fastest_cells": [-32.5, -21.2]}, "400 °C": {"r²SCAN": -9.2, "r²SCAN+rVV10": -8.9, "PBEsol": -6.4, "HSE06": -9.4, "DD-PBE0": -11.0, "r²SCAN's_slowest_and_fastest_cells": [-12.2, -5.9]}}, "by_cell": {"cell 1": {"search": "9 paths that a learned potential proposed, 375 pulls (59 of them drawing together atoms of the film that had lost a bond) and 13 bands met 218 sites and 55 converged saddles, in 18,884 force calls, of which the last 7,940 gained little or nothing.", "barrier_eV": {"r²SCAN": 3.37, "r²SCAN+rVV10": 3.33, "PBEsol": 3.02, "HSE06": 3.41, "DD-PBE0": 3.66}, "r²SCAN": {"lowest_site": {"film's_bonds_changed": {"broken": {"P–O": 1}, "made": {"Si–O": 1}}, "neighbours_Å": "O 1.91, O 1.94, O 1.96, O 2.14, O 2.65", "guest's_Bader_charge_e": 1.78, "cell's_moment_μB": 0, "highest_filled_level": {"over_the_film's_valence_edge_eV": 1.32, "share_on_the_guest": 0.01}, "film's_strain_energy_eV": 7.4, "atoms_within_3.6_Å_of_the_guest_xyz": "O 0.59 -1.13 1.43; O 0.77 -1.09 -1.41; O -1.85 -0.49 -0.45; O 1.67 1.34 0.09; O -0.39 2.49 0.83; P 2.05 -1.18 1.70; Si 1.17 2.86 0.44; P -2.34 -1.35 -1.56; O 3.00 -0.59 0.67; P 0.41 -2.49 -1.88; Si 3.15 0.72 -0.63; O 0.07 -3.36 -0.50; O -1.33 -2.31 -2.22; O -2.39 1.47 2.09; Si -1.98 2.71 1.14"}, "highest_top": {"distance_from_the_lowest_site_Å": 9.0, "film's_bonds_changed_since_then": {"made": {"Si–O": 1}}, "neighbours_Å": "O 2.02, O 2.02, O 2.03, O 2.37", "guest's_Bader_charge_e": 1.8, "cell's_moment_μB": 0, "lowest_empty_level": {"over_the_film's_valence_edge_eV": 4.92, "share_on_the_guest": 0.35}, "film's_strain_energy_eV": 8.74, "atoms_within_3.6_Å_of_the_guest_xyz": "O -1.83 -0.17 -0.84; O 1.40 0.81 -1.22; O -1.36 0.33 1.47; O 1.01 0.21 2.13; O 0.70 2.60 0.46; Si -2.71 0.34 0.49; Si 2.05 2.04 -0.24; Si -0.47 0.27 2.86; O -1.00 -2.84 -0.58; O 2.95 1.40 0.92; Si -2.38 -0.94 -2.26; Si 2.01 0.51 -2.79; Si 2.69 0.40 2.17; O -1.73 -2.50 1.77"}, "hops": [{"top_eV": 1.01, "neighbours_at_the_top_Å": "O 1.90, O 1.97, O 2.23, O 2.36, O 2.43, O 2.52", "next_site_eV": 0.43, "neighbours_there_Å": "O 1.90, O 2.00, O 2.07, O 2.17, O 2.22", "guest_moves_Å": 2.0, "film's_largest_move_Å": 1.5, "lesser_sites_passed": 2}, {"top_eV": 0.94, "neighbours_at_the_top_Å": "O 1.92, O 1.93, O 1.99, O 2.34", "next_site_eV": 0.48, "neighbours_there_Å": "O 1.90, O 1.97, O 2.02, O 2.18, O 2.25", "guest_moves_Å": 2.0, "film's_largest_move_Å": 2.2, "lesser_sites_passed": 3}, {"top_eV": 1.64, "neighbours_at_the_top_Å": "O 1.88, O 1.94, O 1.98, O 1.99", "next_site_eV": 1.07, "neighbours_there_Å": "O 1.94, O 2.02, O 2.05, O 2.06, O 2.16", "guest_moves_Å": 3.4, "film's_largest_move_Å": 1.2}, {"top_eV": 2.65, "neighbours_at_the_top_Å": "O 1.89, O 2.02, O 2.07, O 2.18, O 2.19", "next_site_eV": 0.77, "neighbours_there_Å": "O 1.86, O 1.94, O 2.05, O 2.34, O 2.57", "guest_moves_Å": 1.1, "film's_largest_move_Å": 2.2}, {"top_eV": 1.95, "neighbours_at_the_top_Å": "O 1.93, O 1.94, O 2.09, O 2.14, O 2.14", "next_site_eV": 1.48, "neighbours_there_Å": "O 1.89, O 1.93, O 2.08, O 2.23, O 2.31", "guest_moves_Å": 2.8, "film's_largest_move_Å": 2.8, "lesser_sites_passed": 6}, {"top_eV": 3.37, "neighbours_at_the_top_Å": "O 2.02, O 2.02, O 2.03, O 2.37", "next_site_eV": 2.68, "neighbours_there_Å": "O 1.94, O 2.06, O 2.12, O 2.21, O 2.25", "guest_moves_Å": 5.0, "film's_largest_move_Å": 1.4, "lesser_sites_passed": 3}], "film's_bonds_changed_at_the_end": {"broken": {"Si–O": 1}, "made": {"Si–O": 1}}, "lasting_change_in_the_film_eV": 0.0}}, "cell 2": {"search": "4 paths that a learned potential proposed, 620 pulls (71 of them drawing together atoms of the film that had lost a bond) and 22 bands met 256 sites and 48 converged saddles, in 25,539 force calls, of which the last 7,580 gained little or nothing.", "barrier_eV": {"r²SCAN": 3.02, "r²SCAN+rVV10": 2.98, "PBEsol": 2.54, "HSE06": 3.02, "DD-PBE0": 3.22}, "r²SCAN": {"lowest_site": {"film's_bonds_changed": {"broken": {"Si–O": 1, "P–O": 1}, "made": {"Si–O": 1}}, "neighbours_Å": "O 1.85, O 1.89, O 2.09, O 2.21, O 2.24", "guest's_Bader_charge_e": 1.78, "cell's_moment_μB": 0, "highest_filled_level": {"over_the_film's_valence_edge_eV": 1.08, "share_on_the_guest": 0.01}, "film's_strain_energy_eV": 8.77, "atoms_within_3.6_Å_of_the_guest_xyz": "O 1.37 0.65 1.05; O -0.47 1.68 -0.71; O -0.17 -2.02 0.52; O -1.40 -0.68 -1.57; O 1.10 -0.83 -1.77; Si -0.25 -1.55 -2.32; Si 0.20 3.04 -0.31; P 0.13 -3.26 -0.24; Si 2.72 1.23 1.60; P 2.76 -1.01 -1.82; O -0.33 -3.09 -1.73"}, "highest_top": {"distance_from_the_lowest_site_Å": 5.1, "film's_bonds_changed_since_then": {"made": {"Si–O": 2}}, "neighbours_Å": "O 1.92, O 2.03, O 2.08, O 2.53", "guest's_Bader_charge_e": 1.79, "cell's_moment_μB": 0, "film's_strain_energy_eV": 10.04, "atoms_within_3.6_Å_of_the_guest_xyz": "O -0.09 0.85 -1.71; O -1.18 -1.64 0.20; O 1.74 1.09 -0.31; O 2.13 -1.34 0.19; Si 2.65 0.14 0.61; O 1.95 0.30 2.09; O -1.45 -0.47 2.48; Si 1.54 1.66 -1.95; O -1.96 -0.70 -2.21; Si -1.46 0.83 -2.56; Si -1.83 -2.05 -1.35; O -3.08 0.55 0.24; Si -1.88 -1.87 1.74"}, "hops": [{"top_eV": 1.02, "neighbours_at_the_top_Å": "O 1.86, O 2.02, O 2.02, O 2.17, O 2.43", "next_site_eV": 0.65, "neighbours_there_Å": "O 1.95, O 2.09, O 2.12, O 2.33, O 2.47, O 2.49", "guest_moves_Å": 0.5, "film's_largest_move_Å": 1.6}, {"top_eV": 3.02, "neighbours_at_the_top_Å": "O 1.92, O 2.03, O 2.08, O 2.53", "next_site_eV": 2.66, "neighbours_there_Å": "O 1.97, O 2.02, O 2.09, O 2.44, O 2.61", "guest_moves_Å": 5.6, "film's_largest_move_Å": 1.5, "lesser_sites_passed": 2}, {"top_eV": 2.94, "neighbours_at_the_top_Å": "O 2.00, O 2.03, O 2.21, O 2.52", "next_site_eV": 2.01, "neighbours_there_Å": "O 1.94, O 1.99, O 2.03, O 2.13", "guest_moves_Å": 2.3, "film's_largest_move_Å": 1.1}, {"top_eV": 2.29, "neighbours_at_the_top_Å": "O 1.89, O 1.96, O 1.99, O 2.65", "next_site_eV": 1.85, "neighbours_there_Å": "O 1.91, O 1.99, O 2.10, O 2.11, O 2.21", "guest_moves_Å": 1.9, "film's_largest_move_Å": 0.6}, {"top_eV": 2.36, "neighbours_at_the_top_Å": "O 1.88, O 2.09, O 2.10, O 2.11, O 2.51", "next_site_eV": 1.04, "neighbours_there_Å": "O 1.98, O 2.02, O 2.20, O 2.20, O 2.26, O 2.60", "guest_moves_Å": 1.9, "film's_largest_move_Å": 1.2}, {"top_eV": 2.34, "neighbours_at_the_top_Å": "O 1.86, O 2.02, O 2.11, O 2.13, O 2.48", "next_site_eV": 2.03, "neighbours_there_Å": "O 1.91, O 2.02, O 2.06, O 2.13, O 2.15", "guest_moves_Å": 3.5, "film's_largest_move_Å": 0.5, "lesser_sites_passed": 1}], "film's_bonds_changed_at_the_end": {"broken": {"Si–O": 2}, "made": {"Si–O": 3}}, "lasting_change_in_the_film_eV": 0.61}}, "cell 3": {"search": "9 paths that a learned potential proposed, 231 pulls (48 of them drawing together atoms of the film that had lost a bond) and 14 bands met 163 sites and 44 converged saddles, in 13,224 force calls, of which the last 3,980 gained little or nothing.", "barrier_eV": {"r²SCAN": 2.53, "r²SCAN+rVV10": 2.48, "PBEsol": 2.21, "HSE06": 2.55, "DD-PBE0": 2.75}, "r²SCAN": {"lowest_site": {"film's_bonds_changed": {"broken": {"Si–O": 2, "P–O": 2}, "made": {"Si–O": 2, "P–O": 1}}, "neighbours_Å": "O 1.92, O 1.93, O 1.98, O 2.36, O 2.41", "guest's_Bader_charge_e": 1.77, "cell's_moment_μB": 0, "highest_filled_level": {"over_the_film's_valence_edge_eV": 2.37, "share_on_the_guest": 0.0}, "film's_strain_energy_eV": 7.12, "atoms_within_3.6_Å_of_the_guest_xyz": "O -1.21 0.92 -1.17; O 1.08 -1.01 -1.25; O -0.80 0.66 1.69; O 1.70 1.60 0.34; O -0.24 -2.36 0.44; O 1.78 -0.36 2.04; Si 0.66 -2.49 -0.99; P -0.91 0.95 -2.68; O -2.65 -1.41 0.27; Si 2.71 0.80 1.40; P -0.78 1.95 2.40; Si 1.06 3.12 0.37; Si -1.81 -2.75 0.63; O 0.06 3.05 1.68"}, "highest_top": {"distance_from_the_lowest_site_Å": 9.4, "film's_bonds_changed_since_then": {"broken": {"Si–O": 2, "P–O": 1}, "made": {"Si–O": 3, "P–O": 1}}, "neighbours_Å": "O 1.82, O 2.15, O 2.16, O 2.37", "guest's_Bader_charge_e": 1.78, "cell's_moment_μB": 0, "film's_strain_energy_eV": 8.54, "atoms_within_3.6_Å_of_the_guest_xyz": "O -0.98 1.51 0.28; O 1.36 -1.58 -0.53; O -1.13 -1.71 -0.68; O 1.66 0.67 -1.55; Si 0.21 -2.36 -1.44; O -1.83 0.04 2.19; Si 2.60 -0.58 -1.04; Si -2.14 1.42 1.36; O 0.38 -1.72 -2.90; O 3.38 -0.25 0.30; Si -2.80 -1.96 -0.94"}, "hops": [{"top_eV": 1.07, "neighbours_at_the_top_Å": "O 1.96, O 1.97, O 2.02, O 2.22, O 2.31, O 2.51", "next_site_eV": 0.46, "neighbours_there_Å": "O 1.85, O 1.92, O 2.09, O 2.13", "guest_moves_Å": 0.8, "film's_largest_move_Å": 1.5}, {"top_eV": 1.16, "neighbours_at_the_top_Å": "O 1.92, O 2.16, O 2.17, O 2.22, O 2.45", "next_site_eV": 0.54, "neighbours_there_Å": "O 1.88, O 1.91, O 2.05, O 2.17, O 2.51", "guest_moves_Å": 2.1, "film's_largest_move_Å": 2.2, "lesser_sites_passed": 1}, {"top_eV": 1.57, "neighbours_at_the_top_Å": "O 1.95, O 2.04, O 2.05, O 2.22", "next_site_eV": 0.24, "neighbours_there_Å": "O 1.91, O 1.99, O 1.99, O 2.01", "guest_moves_Å": 4.5, "film's_largest_move_Å": 3.1, "lesser_sites_passed": 2}, {"top_eV": 1.19, "neighbours_at_the_top_Å": "O 1.92, O 1.94, O 2.28, O 2.31, O 2.56", "next_site_eV": 0.77, "neighbours_there_Å": "O 1.88, O 1.92, O 1.99, O 2.62", "guest_moves_Å": 2.3, "film's_largest_move_Å": 1.0}, {"top_eV": 1.73, "top_is": "the highest point of a pull or a band, as no saddle converged", "neighbours_at_the_top_Å": "O 1.93, O 1.99, O 2.06, O 2.33", "next_site_eV": 0.92, "neighbours_there_Å": "O 1.85, O 1.91, O 2.10", "guest_moves_Å": 0.1, "film's_largest_move_Å": 2.0}, {"top_eV": 2.53, "neighbours_at_the_top_Å": "O 1.82, O 2.15, O 2.16, O 2.37", "next_site_eV": 1.96, "neighbours_there_Å": "O 1.80, O 2.10, O 2.11, O 2.21", "guest_moves_Å": 3.9, "film's_largest_move_Å": 1.6, "lesser_sites_passed": 3}], "film's_bonds_changed_at_the_end": {"broken": {"Si–O": 2, "P–O": 1}, "made": {"Si–O": 3, "P–O": 1}}, "lasting_change_in_the_film_eV": 3.6}}}, "doubts": ["Some of these results are doubtful; see the notes after them."], "notes_on_the_results": {"doubts": ["In cell 2 the guest leaves the film damaged, so a lower way probably exists, which may be a collective one.", "In cell 3 the guest leaves the film damaged, so a lower way probably exists, which may be a collective one."]}, "run_times": ["further relaxations at one charge, in r²SCAN at the searches' cutoff, in our DFT code, 3 runs (111 atoms): 764 to 1,205 s each on 8 vCPUs (AMD EPYC).", "a stretch of the search for hops, in r²SCAN at the searches' cutoff, in our DFT code, 15 runs (111 atoms): 16 to 8,454 s each on 16 vCPUs (AMD EPYC, Intel Xeon).", "searches for saddles and their ends with a learned potential, and not DFT, 6 runs (111 atoms): 180 to 669 s each on one shared H100.", "saddles from proposed paths, in r²SCAN at the searches' cutoff, in our DFT code, 3 runs (111 atoms): 2,995 to 15,460 s each on 8 vCPUs (Intel Xeon).", "bands that could complete a lower chain, in r²SCAN at the searches' cutoff, in our DFT code, 3 runs (111 atoms): 21 to 44 s each on one H100.", "single points in r²SCAN, with the search for lower states, in our DFT code, 12 runs (110 to 111 atoms): 140 to 2,296 s each on 8 vCPUs (AMD EPYC, Intel Xeon).", "single points in r²SCAN, then r²SCAN+rVV10, then PBEsol, with the search for lower states, in our DFT code, 7 runs (111 atoms): 94 to 272 s each on 8 vCPUs (Intel Xeon).", "single points in HSE06, then DD-PBE0, with the search for lower states, in our DFT code, 7 runs (111 atoms): 15 to 21 s each on one H100.", "relaxations of the film with the guest taken out, in r²SCAN at the searches' cutoff, in our DFT code, 3 runs (110 atoms): 665 to 1,181 s each on 4 vCPUs (Intel Xeon)."]}